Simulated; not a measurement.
{"material": "amorphous SiO₂/largely crystalline HfO₂ with an oxide layer of 75% Ge and 25% Sr", "family": "dipole layers between amorphous silica and largely crystalline hafnia", "design": {"dopant": "Ge", "codopant": "Sr", "share": 25}, "added_cations_1e14_per_cm2": {"Ge": 5.44, "Sr": 1.81}, "method": "Learned potentials made this structure. NEP89 quenched the two films, and PET-MAD relaxed them, and then, with every mass set to 25 u, melted the middle of the stack at 5000 K, held it at 3200 K for 4.5 ps, cooled it to 1400 K in 9 ps and then to 100 K, and relaxed it. r²SCAN at 500 eV (PAW, Γ point, dipole correction) then relaxed it for up to 12 steps, towards 0.12 eV/Å. Atoms tagged 0 stayed where the potentials put them, and those tagged 2 moved as one body. The undoped stacks' and crystalline oxides' values were calculated beforehand in the DFT code, with the same PAW files. A threshold shift is the vacuum step of a blank, which is the same stack with a layer of HfO₂, less this stack's.", "check_against_measurements": "This method missed its check: for six elements, differences between mean shifts were 0.32 V off, where 0.25 was allowed and predicting no change gives 0.44. That supports a large change's direction, and not its size. The other quantities are unchecked. No measured shift was compared for Ge. Measured with Sr alone, in other stacks: the most negative of five caps of unknown dose (Kirsch et al., Applied Physics Letters, 2008), whose shifts were 0.25 to 0.6 V in size (Sivasubramani et al., VLSI Symposium 2007).", "limits": "There is no silicon channel, gate metal or fixed charge, and the layer was put at the interface by hand. The potentials have no explicit long-range electrostatics. PET-MAD's energies favour large dipoles more than r²SCAN's do, so it probably exaggerates differences between layers. The slab's free faces can set its gap. The melt's height is fixed by an assumed volume for each oxide, which the added thickness mostly repeats.", "note": "This is one small glass. Its step scatters from glass to glass by 0.6 to 1.2 V, depending on the layer, so only the mean of many is a prediction. A state's shares are as the DFT code divides it among the atoms, and another division would give other shares.", "zero_of_the_shifts": "The blank only adds HfO₂ to HfO₂, which should shift nothing, yet its vacuum step lies 0.26 ± 0.05 V from that of the stack with no layer, for an unknown cause. So the zero of these shifts is unsure by about that much, and those from the blank were mostly more negative than the measured ones.", "threshold_shift_of_all_cells_V": {"mean": -0.5, "standard_error": 0.07, "cells": 128, "mean_from_the_stack_with_no_layer": -0.235}, "r2SCAN": {"vacuum_step_hafnia_less_silica_eV": 0.771, "slab_gap_eV": 3.256, "highest_filled_state_shares": {"O": 0.95, "Si": 0.0, "Hf": 0.03, "Ge": 0.01, "Sr": 0.0}, "lowest_empty_state_shares": {"O": 0.69, "Si": 0.29, "Hf": 0.0, "Ge": 0.01, "Sr": 0.0}, "threshold_shift_V": -1.739, "largest_force_left_eV_per_angstrom": 0.112, "dopants": {"Ge": {"effective_coordination_number": 4.25, "oxygen_bond_angstrom": 1.795, "share_of_its_oxygens_on_Si": 0.21, "share_of_its_oxygens_on_Hf": 0.75}, "Sr": {"effective_coordination_number": 6.1, "oxygen_bond_angstrom": 2.568, "share_of_its_oxygens_on_Si": 0.29, "share_of_its_oxygens_on_Hf": 0.79}}, "Si_O_Si_bridges": 42, "oxygens_on_one_Si": 11, "O_O_bonds": 0}, "structure_from_the_learned_potentials": {"cell_angstrom": [10.5, 10.5, 29.0], "elements": "O O O Si O O Si O O Si Si Si O O Si Si O Si O Si O Si Si Si O O Si O Si O O O Si Si O O Si O O Si O O Si O O O O O O O O O O Si O Si Si O O Si O O O O O O O O Si O O O O Hf Hf O O O O O O O O Hf Hf O O Hf O O O Hf O O O O Hf Hf O O O O Hf O Hf O O O Hf O Hf Hf O O O O O Hf Hf Hf O O O Hf Hf O O Hf O Hf O O O Hf O Hf O O O O Hf O Hf O O O O Ge Ge O O Ge Ge O O Sr O Sr O O Ge O O O Ge O", "tags": "0110111100111100010000100000110111010111101111010000110011100111100010102121122122212112121111111122221112222122121112211221221112222211211222111111111111111111111111", "positions_angstrom": [[9.99, 1.163, 5.28], [6.914, 1.322, 10.62], [3.872, 9.531, 15.024], [6.334, 0.602, 7.07], [10.116, 8.196, 9.276], [7.46, 7.167, 13.183], [0.448, 4.919, 13.551], [0.512, 9.793, 11.031], [8.33, 4.993, 7.772], [7.31, 4.896, 9.037], [0.187, 1.784, 9.185], [3.734, 7.939, 9.304], [8.275, 9.54, 10.558], [0.513, 2.859, 10.364], [10.016, 8.405, 7.661], [2.273, 7.023, 6.89], [2.165, 5.665, 5.992], [9.046, 7.435, 13.528], [5.89, 4.426, 8.356], [10.462, 2.546, 6.069], [2.137, 4.033, 8.061], [7.879, 7.685, 5.847], [5.076, 5.862, 10.801], [8.198, 4.75, 6.156], [9.816, 9.944, 7.16], [5.176, 10.099, 6.518], [4.969, 8.501, 6.74], [7.59, 0.715, 6.051], [6.858, 2.822, 11.221], [6.531, 6.02, 9.998], [8.616, 7.689, 7.284], [5.28, 3.255, 11.383], [0.625, 4.201, 11.264], [9.738, 8.849, 10.747], [2.608, 6.528, 8.415], [7.738, 3.77, 10.16], [9.007, 10.452, 5.835], [1.692, 4.652, 12.44], [3.83, 4.986, 10.089], [7.862, 0.387, 9.76], [2.953, 0.144, 11.403], [3.49, 7.952, 6.295], [6.248, 6.162, 13.695], [9.598, 7.986, 12.101], [9.261, 1.128, 9.512], [8.49, 3.255, 15.721], [8.546, 9.016, 5.083], [9.889, 4.332, 12.332], [6.987, 0.029, 8.435], [0.841, 7.789, 6.939], [8.214, 6.169, 5.313], [1.482, 3.083, 5.708], [5.357, 5.807, 12.377], [5.425, 1.303, 16.878], [6.249, 7.796, 6.002], [5.566, 3.624, 6.957], [2.445, 5.066, 9.279], [5.457, 6.888, 14.889], [1.464, 0.79, 9.181], [2.477, 4.132, 6.476], [10.492, 2.224, 7.652], [7.115, 2.662, 12.832], [4.298, 7.332, 10.639], [2.577, 9.005, 9.379], [7.018, 4.885, 14.281], [5.664, 2.043, 7.27], [4.088, 3.887, 6.329], [4.992, 8.235, 8.329], [1.902, 10.218, 10.314], [6.736, 4.058, 5.909], [1.08, 5.282, 10.091], [9.41, 3.754, 5.726], [3.615, 0.396, 21.903], [9.005, 0.382, 19.845], [2.203, 5.652, 22.388], [4.914, 0.942, 13.336], [4.813, 2.379, 19.58], [8.824, 2.154, 23.868], [8.825, 9.15, 23.869], [2.508, 2.138, 20.344], [1.088, 0.403, 22.103], [6.339, 3.904, 22.103], [0.766, 9.154, 23.915], [6.448, 3.682, 19.255], [10.119, 0.402, 23.495], [2.024, 0.522, 18.528], [7.565, 0.266, 18.447], [2.204, 9.152, 22.388], [2.57, 5.684, 20.321], [8.824, 5.654, 23.87], [6.264, 4.983, 17.059], [9.647, 3.942, 19.939], [3.283, 4.535, 17.363], [8.542, 3.527, 18.33], [7.598, 8.953, 20.123], [6.695, 0.803, 15.944], [9.017, 7.273, 19.847], [8.223, 1.834, 17.043], [8.867, 7.397, 21.911], [3.574, 9.15, 23.861], [8.867, 0.398, 21.912], [0.765, 2.154, 23.916], [4.466, 6.026, 16.625], [4.34, 3.617, 14.241], [2.637, 2.975, 15.438], [6.34, 0.405, 22.103], [3.614, 3.9, 21.905], [1.086, 3.902, 22.1], [4.867, 7.402, 23.49], [5.008, 4.978, 19.601], [7.455, 9.154, 22.396], [2.202, 2.154, 22.388], [1.04, 3.717, 18.933], [6.013, 2.153, 23.916], [7.78, 5.571, 20.19], [6.95, 8.435, 17.212], [10.321, 1.929, 20.022], [4.866, 0.402, 23.488], [10.119, 3.902, 23.494], [3.0, 0.125, 13.427], [5.014, 9.184, 19.87], [1.089, 7.402, 22.102], [6.34, 7.404, 22.105], [3.279, 3.938, 19.57], [4.867, 3.902, 23.489], [6.014, 5.652, 23.917], [1.276, 2.448, 16.758], [1.076, 9.145, 18.403], [10.13, 6.304, 13.941], [7.454, 2.154, 22.395], [3.572, 2.151, 23.858], [3.574, 5.654, 23.86], [0.767, 5.652, 23.915], [10.119, 7.402, 23.494], [4.062, 1.834, 16.307], [3.548, 7.433, 19.724], [3.616, 7.398, 21.903], [9.906, 0.891, 17.87], [2.506, 9.203, 20.206], [8.864, 3.901, 21.912], [7.454, 5.653, 22.397], [6.014, 9.155, 23.916], [3.728, 0.552, 19.753], [1.96, 7.433, 18.492], [6.337, 2.485, 17.59], [1.299, 9.116, 16.441], [5.041, 0.105, 17.952], [8.478, 7.779, 16.574], [0.89, 1.952, 18.393], [10.302, 5.834, 19.663], [1.059, 4.384, 14.917], [7.572, 4.71, 15.935], [2.424, 8.489, 15.261], [2.776, 6.829, 15.72], [8.689, 6.035, 16.374], [0.893, 5.586, 17.186], [9.624, 7.959, 17.869], [6.168, 9.44, 14.531], [1.822, 8.957, 13.676], [8.8, 8.404, 14.906], [5.296, 2.662, 13.169], [10.167, 9.214, 19.94], [7.622, 2.274, 20.349], [4.61, 7.285, 18.045], [6.371, 9.43, 18.721], [2.098, 1.676, 14.076]]}, "structure_after_r2SCAN": {"cell_angstrom": [10.5, 10.5, 29.0], "elements": "O O O Si O O Si O O Si Si Si O O Si Si O Si O Si O Si Si Si O O Si O Si O O O Si Si O O Si O O Si O O Si O O O O O O O O O O Si O Si Si O O Si O O O O O O O O Si O O O O Hf Hf O O O O O O O O Hf Hf O O Hf O O O Hf O O O O Hf Hf O O O O Hf O Hf O O O Hf O Hf Hf O O O O O Hf Hf Hf O O O Hf Hf O O Hf O Hf O O O Hf O Hf O O O O Hf O Hf O O O O Ge Ge O O Ge Ge O O Sr O Sr O O Ge O O O Ge O", "tags": "0110111100111100010000100000110111010111101111010000110011100111100010102121122122212112121111111122221112222122121112211221221112222211211222111111111111111111111111", "positions_angstrom": [[9.99, 1.163, 5.28], [6.952, 1.358, 10.54], [4.082, 9.485, 14.836], [6.334, 0.602, 7.07], [10.164, 8.207, 9.255], [7.707, 7.044, 12.981], [0.638, 4.839, 13.502], [0.557, 9.901, 10.95], [8.33, 4.993, 7.772], [7.31, 4.896, 9.037], [0.232, 1.735, 9.155], [3.745, 7.922, 9.31], [8.327, 9.54, 10.555], [0.582, 2.781, 10.34], [10.016, 8.405, 7.661], [2.273, 7.023, 6.89], [2.165, 5.665, 5.992], [9.265, 7.361, 13.396], [5.89, 4.426, 8.356], [10.462, 2.546, 6.069], [2.137, 4.033, 8.061], [7.879, 7.685, 5.847], [5.099, 5.823, 10.792], [8.198, 4.75, 6.156], [9.816, 9.944, 7.16], [5.176, 10.099, 6.518], [4.969, 8.501, 6.74], [7.59, 0.715, 6.051], [6.971, 2.843, 11.172], [6.542, 6.023, 9.97], [8.616, 7.689, 7.284], [5.426, 3.365, 11.345], [0.706, 4.112, 11.243], [9.822, 8.897, 10.709], [2.608, 6.528, 8.415], [7.842, 3.791, 10.116], [9.007, 10.452, 5.835], [1.839, 4.547, 12.352], [3.838, 4.968, 10.068], [7.894, 0.374, 9.741], [3.071, 0.191, 11.259], [3.49, 7.952, 6.295], [6.477, 6.118, 13.567], [9.803, 7.977, 12.004], [9.302, 1.085, 9.465], [8.761, 3.171, 15.477], [8.546, 9.016, 5.083], [10.022, 4.218, 12.355], [6.987, 0.029, 8.435], [0.841, 7.789, 6.939], [8.214, 6.169, 5.313], [1.482, 3.083, 5.708], [5.437, 5.847, 12.348], [5.724, 1.232, 16.662], [6.249, 7.796, 6.002], [5.566, 3.624, 6.957], [2.448, 5.062, 9.279], [5.779, 6.884, 14.786], [1.53, 0.775, 9.063], [2.477, 4.132, 6.476], [10.492, 2.224, 7.652], [7.265, 2.622, 12.754], [4.309, 7.297, 10.629], [2.58, 8.973, 9.348], [7.208, 4.805, 14.1], [5.664, 2.043, 7.27], [4.088, 3.887, 6.329], [4.992, 8.235, 8.329], [1.972, 10.244, 10.238], [6.736, 4.058, 5.909], [1.069, 5.235, 10.073], [9.41, 3.754, 5.726], [3.907, 0.293, 21.661], [9.281, 0.282, 19.612], [2.494, 5.55, 22.146], [5.093, 0.96, 13.176], [5.091, 2.281, 19.361], [9.115, 2.051, 23.626], [9.117, 9.047, 23.627], [2.756, 2.02, 20.067], [1.379, 0.3, 21.861], [6.63, 3.801, 21.861], [1.057, 9.051, 23.673], [6.723, 3.6, 19.038], [10.411, 0.299, 23.253], [2.34, 0.393, 18.287], [7.852, 0.177, 18.205], [2.495, 9.05, 22.146], [2.844, 5.591, 20.073], [9.116, 5.551, 23.628], [6.522, 4.88, 16.858], [9.918, 3.839, 19.716], [3.504, 4.415, 17.078], [8.836, 3.437, 18.085], [7.876, 8.86, 19.882], [6.983, 0.745, 15.708], [9.283, 7.166, 19.623], [8.537, 1.755, 16.827], [9.158, 7.294, 21.669], [3.865, 9.048, 23.619], [9.159, 0.295, 21.67], [1.056, 2.051, 23.674], [4.722, 5.927, 16.401], [4.57, 3.691, 14.182], [2.878, 2.95, 15.375], [6.631, 0.302, 21.861], [3.906, 3.797, 21.663], [1.378, 3.8, 21.858], [5.158, 7.3, 23.248], [5.26, 4.886, 19.317], [7.747, 9.051, 22.154], [2.493, 2.051, 22.146], [1.31, 3.645, 18.725], [6.304, 2.05, 23.674], [8.046, 5.445, 19.942], [7.203, 8.364, 16.99], [10.611, 1.834, 19.839], [5.158, 0.299, 23.246], [10.411, 3.799, 23.252], [3.198, 0.137, 13.29], [5.298, 9.092, 19.635], [1.38, 7.299, 21.86], [6.632, 7.301, 21.863], [3.545, 3.844, 19.352], [5.158, 3.8, 23.247], [6.305, 5.549, 23.675], [1.556, 2.284, 16.617], [1.35, 9.066, 18.182], [10.397, 6.276, 13.792], [7.745, 2.051, 22.153], [3.864, 2.048, 23.617], [3.865, 5.551, 23.618], [1.058, 5.549, 23.673], [10.411, 7.299, 23.252], [4.367, 1.761, 16.075], [3.828, 7.335, 19.489], [3.908, 7.296, 21.662], [10.197, 0.792, 17.692], [2.79, 9.105, 19.979], [9.156, 3.798, 21.67], [7.746, 5.551, 22.155], [6.305, 9.052, 23.674], [4.031, 0.434, 19.518], [2.256, 7.366, 18.247], [6.639, 2.398, 17.376], [1.492, 8.994, 16.197], [5.334, 0.017, 17.711], [8.712, 7.675, 16.384], [1.206, 1.843, 18.279], [10.575, 5.744, 19.461], [1.254, 4.322, 14.859], [7.821, 4.601, 15.732], [2.652, 8.408, 15.029], [3.054, 6.754, 15.462], [8.924, 5.945, 16.125], [1.123, 5.569, 17.047], [9.897, 7.818, 17.642], [6.385, 9.363, 14.406], [2.056, 8.92, 13.448], [9.0, 8.333, 14.732], [5.462, 2.679, 13.125], [10.439, 9.111, 19.691], [7.928, 2.183, 20.098], [4.885, 7.173, 17.811], [6.656, 9.35, 18.492], [2.332, 1.7, 13.922]]}, "run_times": ["melt and quench of 2 cells with the learned potential PET-MAD, 64 runs (166 atoms): 2,012 to 7,295 s each on 4 vCPUs (AMD EPYC, Intel Xeon).", "r²SCAN relaxation, 128 runs (166 atoms): 103 to 1,021 s each on 16 vCPUs (AMD EPYC, Intel Xeon).", "HSE06 single point, 4 runs (166 atoms): 735 to 802 s each on 16 vCPUs (AMD EPYC, Intel Xeon)."]}